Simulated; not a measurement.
{"formula": "Na4SnO4", "space_group": "P-1", "property": "effective masses", "method": {"name": "r²SCAN without spin–orbit coupling or phonons, as the bare bands' conductivity masses, averaged over each edge's carriers at 300 K", "program": "The DFT code and BoltzTraP2 26.3.1", "known_error": "We have no test on bands as narrow as its holes', whose masses depend strongly on the functional, and whose real carriers often hop as small polarons, while in our tests the electrons' masses of 12 semiconductors were 8% off HSE06's."}, "notes": ["A carrier's mass is the harmonic mean over directions.", "The distance to the next band is the least at one k-point, among the states within 0.1 eV of the edge.", "Coordinates of k are in the reciprocal axes of the conventional cell.", "The remaining notes are on the crystal's structure and ground state.", "The gap in r²SCAN is typically 20 to 30% too narrow, by our tests."], "structure": {"cell": {"a": 5.859, "b": 5.871, "c": 8.818, "alpha": 82.22, "beta": 71.16, "gamma": 68.53}, "sites": [["Na", "2i", 0.0195, 0.2644, 0.4359], ["Na", "2i", 0.112, 0.7205, 0.1956], ["Na", "2i", 0.255, 0.2433, 0.0076], ["Na", "2i", 0.4379, 0.2485, 0.596], ["Sn", "2i", 0.3405, 0.7212, 0.7648], ["O", "2i", 0.1244, 0.517, 0.8045], ["O", "2i", 0.2012, 0.986, 0.6201], ["O", "2i", 0.3221, 0.4797, 0.372], ["O", "2i", 0.3506, 0.8401, 0.9573]], "relaxed_in": "r²SCAN", "starting_structure": "a measured one from the Crystallography Open Database"}, "values": {"electron_mass_mₑ": 0.42, "electron_masses_by_direction_mₑ": {"at 10° from c": 0.41, "at 13° from [1−10]": 0.43, "at 28° from [11−1]": 0.44}, "electron_density_of_states_mass_mₑ": 0.42, "effective_density_of_conduction_states_at_300_K_per_cm3": 6.7e+18, "conduction_bottom_at": "Γ", "distance_to_the_next_conduction_band_eV": 2.13, "hole_mass_mₑ": 19, "hole_masses_by_direction_mₑ": {"at 12° from [11−1]": 13, "at 5° from [101]": 19, "at 28° from [1−10]": 40}, "hole_density_of_states_mass_mₑ": 24, "effective_density_of_valence_states_at_300_K_per_cm3": 3e+21, "valence_top_at": "zone-boundary point k = (0.5, 0.5, 0)", "distance_to_the_next_valence_band_eV": 0.0}, "ground_state": {"method": "r²SCAN", "program": "dft", "energy_above_hull_meV_per_atom": 26, "magnetic_order": "none"}, "notes_on_the_results": {"notes": ["The valence band comes within 0.02 eV of its top at Γ too."]}, "run_times": {"this_property": ["r²SCAN single point with band energies, 5 runs (18 atoms, 32 k-points): from 13 s (bands at 99 k-points) to 23 s (bands at 320 k-points) on 16 vCPUs (AMD EPYC), summing to 82 s.", "r²SCAN single point with band energies (18 atoms, 32 k-points, bands at 1 k-point): 12 s on 4 vCPUs (AMD EPYC).", "BoltzTraP2, band interpolation and Boltzmann transport (18 atoms, 12 bands, 621 irreducible k-points): 10 s on 4 vCPUs (AMD EPYC).", "Together these used 23 vCPU-minutes."]}}